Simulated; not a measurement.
{"formula": "Li4MnGeO6", "space_group": "C2", "property": "relaxed structure and formation energy", "method": {"name": "r²SCAN+U (U = 1.7 eV on Mn)", "program": "dft", "known_error": "On oxides and halides with a U in our tests, it missed measured formation enthalpies by 0.03 eV per atom and volumes by 1% on average. Its competing phases and elements may have used any of our builds. Put on one zero, their energies agreed within 0.13 meV per atom in nine of ten, but about one magnetic run in fifty ended in another state."}, "notes": ["A learned potential took the relaxation's first steps, and DFT finished it. No distortion of lower symmetry was looked for, except any that an order of spins or orbitals brings, so the crystal may be unstable against one.", "The hull is built from a list of measured and predicted phases of these elements, in the same method. Most of those were relaxed by a learned potential and then loosely by DFT, which in a few left the potential's cell as it was.", "The energies of the metals with a U, and of O₂, F₂ and Cl₂, each have a shift that is fitted to measured formation enthalpies.", "A label such as Li1 counts that element's sites, in the structure's order.", "The formation energy is relative to bcc Li, Mn's fitted energy, diamond Ge and O₂'s fitted energy.", "Our list of phases has no other structure of this formula, so none was compared.", "Its gap is called direct or indirect in the zone of the magnetic cell, which is twice as large as the crystal's primitive cell and folds its bands.", "In our tests on oxides, the gap in r²SCAN with a U missed measured ones by 0.5 eV on average, and was about as often too wide as too narrow.", "r²SCAN+U can choose the wrong magnetic order, or give one to a crystal that really has none."], "values": {"formation_energy_eV_per_atom": -2.202, "energy_above_hull_meV_per_atom": 1, "band_gap_eV": 3.12, "gap_is_direct": false, "least_direct_gap_eV": 3.27, "density_g_per_cm3": 4.18, "volume_Å3_per_atom": 8.32, "magnetic_order": "antiferromagnetic", "kind_of_order_is_decided_in_this_method": true, "net_moment_μB_per_formula_unit": 0.0, "dimensions_of_bonding": 3, "is_polar": true, "nearest_neighbours_Å": {"Ge–O": 1.9, "Mn–O": 1.9, "Li–O": 2.0}, "neighbours": {"Li1, Li2 and Li3": "6 O at 2.00 to 2.18 Å [LiO₆ octahedron, angles 81 to 99°]", "Li4": "6 O (4 at 2.06 and 2 at 2.08 Å) [LiO₆ octahedron, angles 84 to 96°]", "Mn": "6 O (2 at 1.90, 2 at 1.91 and 2 at 1.92 Å) [MnO₆ octahedron, angles 83 to 93°]", "Ge": "6 O (4 at 1.90 and 2 at 1.91 Å) [GeO₆ octahedron, angles 83 to 93°]", "O1, O2 and O3": "1 Ge at 1.90 to 1.91 Å, 1 Mn at 1.90 to 1.92 Å and 4 Li at 2.00 to 2.18 Å"}, "shortest_distances_of_other_pairs_Å": {"Li–Li": 2.74, "Li–Mn": 2.84, "Li–Ge": 2.84, "Mn–Ge": 2.84}, "lowest_mixture_of_other_formulas": [{"formula": "Li2GeO3", "space_group": "C2/c", "share_of_atoms": 0.5, "formation_energy_eV_per_atom": -2.207, "structure_is_by_analogy": true}, {"formula": "Li2MnO3", "space_group": "C2/m", "share_of_atoms": 0.5, "formation_energy_eV_per_atom": -2.198}], "energy_above_that_mixture_meV_per_atom": 1}, "structure": {"cell": {"a": 4.937, "b": 8.535, "c": 5.023, "beta": 109.43}, "sites": [["Li", "2a", 0, 0, 0], ["Li", "2a", 0, 0.3214, 0], ["Li", "2a", 0, 0.6545, 0], ["Li", "2b", 0, 0.1597, 0.5], ["Mn", "2b", 0, 0.4922, 0.5], ["Ge", "2b", 0, 0.8266, 0.5], ["O", "4c", 0.216, 0.6605, 0.726], ["O", "4c", 0.2441, 0.839, 0.2776], ["O", "4c", 0.2459, 0.4797, 0.277]], "relaxed_in": "r²SCAN+U (U = 1.7 eV on Mn)", "before_relaxation": {"source": "a calculated one from the Open Quantum Materials Database", "space_group": "C2", "cell": {"a": 4.957, "b": 8.573, "c": 5.027, "beta": 109.52}, "sites": [["Li", "2a", 0, 0, 0], ["Li", "2a", 0, 0.3197, 0], ["Li", "2a", 0, 0.6564, 0], ["Li", "2b", 0, 0.159, 0.5], ["Mn", "2b", 0, 0.4917, 0.5], ["Ge", "2b", 0, 0.826, 0.5], ["O", "4c", 0.2193, 0.6598, 0.729], ["O", "4c", 0.244, 0.8372, 0.2742], ["O", "4c", 0.246, 0.48, 0.274]]}}, "notes_on_the_results": {"notes": ["Through their 6 O, Li1 to Li3 each share edges with 8 Li, 2 Mn and 2 Ge, and corners with 2 Li (Li–O–Li 170 to 171°), 2 Mn and 2 Ge. Through its 6 O, Li4 shares edges with 6 Li, 3 Mn and 3 Ge, and corners with 6 Li (Li–O–Li 170 to 171°). Through its 6 O, Mn shares edges with 9 Li and 3 Ge, and corners with 6 Li. Through its 6 O, Ge shares edges with 9 Li and 3 Mn, and corners with 6 Li.", "The Li₂GeO₃ in the mixture lies 5 meV per atom below a measured form, which is in space group Cmc2_1 (COD 8103600).", "The relaxed crystal is itself among the listed phases, one from OQMD.", "Occupations of the d shells' natural orbitals, out of 1 for each spin, with U = 1.7 eV on Mn: Mn, majority 1.00 × 3, 0.49 × 2 and minority 0.33 × 2, 0.13, 0.12, 0.11."]}, "run_times": {"relaxation_and_ground_state": ["The learned potential PET-OMat, first guess at the structure, which DFT may not use (12 atoms): 12 s on 4 vCPUs (AMD EPYC).", "r²SCAN+U single point, 7 runs: from 7 s (12 atoms, 63 k-points, light settings) to 23 s (24 atoms, 32 k-points, spin-polarised, light settings) on 4 vCPUs (Intel Xeon), summing to 1.7 min.", "r²SCAN+U single point, 5 runs (spin-polarised): from 8 s (24 atoms, 32 k-points, light settings) to 27 s (24 atoms, 256 k-points) on 16 vCPUs, summing to 66 s.", "r²SCAN+U relaxation (12 atoms, 100 k-points, spin-polarised, 6 steps): 9 s on 16 vCPUs (Intel Xeon).", "r²SCAN+U single point with band energies, 3 runs (24 atoms, 256 k-points, spin-polarised): from 27 s (bands at 15 k-points) to 92 s (bands at 186 k-points) on 16 vCPUs, summing to 2.8 min.", "Together these used 72 vCPU-minutes."]}}